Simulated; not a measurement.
{"formula": "Hf3Ti2Sn3", "space_group": "P6_3/mcm", "property": "optical response and colour of a metal", "method": {"name": "r²SCAN", "program": "dft", "known_error": "In our tests on 21 metals, its reflectance near 633 nm missed the measured one by 4 percentage points in the median, but by 19 to 28 in copper, TiN and AuAl₂, and in an earlier test by 38 in VN."}, "notes": ["The spectrum is that of independent particles, without local fields or spin–orbit coupling. The free electrons' damping isn't calculated, but taken as 0.1 eV. The transitions between bands are smeared by 0.1 eV, and their lifetimes, which would smooth peaks and dips, are left out.", "A reflectance is a flat surface's at normal incidence, and the colour is that of its mirror reflection in daylight. They and ε are means over polarisations. The film is free-standing and has that mean ε, and the sunlight is AM1.5G. The sphere is far smaller than the wavelength, and a value for a range is a mean over photon energy.", "The lowest plasmon is taken as the first energy at which ε₁ rises through zero with an ε₂ under 2, or under 5 if that zero is sharp. The strongest peak of energy loss can lie far higher. Over 8 eV ε₁ often grazes zero, so the plasmon can be many eV wide, and another zero could have counted. Its energy hasn't been tested against measurement."], "structure": {"cell": {"a": 8.252, "c": 5.533}, "sites": [["Hf", "6g", 0.2398, 0, 0.25], ["Ti", "4d", "1/3", "2/3", 0], ["Sn", "6g", 0.5996, 0, 0.25]], "relaxed_in": "r²SCAN", "starting_structure": "a guess, made by putting other elements into another crystal's structure, and relaxing or resizing it with learned potentials"}, "values": {"unscreened_plasma_energy_of_free_electrons_eV": 2.29, "least_unscreened_plasma_energy_over_polarisations_eV": 1.99, "polarisation_of_plasmon_and_onset": "along c", "lowest_plasmon_eV": 16.26, "interband_onset_eV": null, "reflectance_percent": {"450 nm": 44, "550 nm": 57, "633 nm": 54, "650 nm": 53}, "permittivity_at_633_nm": {"ε1": 5.0, "ε2": 26}, "interband_ε2": {"0.5 eV": 45, "0.75 eV": 32, "1 eV": 21, "1.25 eV": 22, "1.5 eV": 21, "2 eV": 26, "3 eV": 14, "5 eV": 9.3}, "colour_CIELAB": {"L*": 79, "a*": -4, "b*": 10, "C*": 11}, "sunlight_absorbed_by_an_opaque_piece_percent": 48, "daylight_through_a_10_nm_film_percent": 21, "width_of_hyperbolic_range_eV": 0.0, "absorption_of_a_small_sphere_in_water_um2_per_um3": {"400 to 700 nm": 14, "700 to 1350 nm": 4.4}, "mean_interband_ε2_from_800_to_2500_nm": 27}, "ground_state": {"method": "r²SCAN", "program": "dft", "energy_above_hull_meV_per_atom": 0, "magnetic_order": "none"}, "notes_on_the_results": {"notes": ["The free electrons' plasma energy is 2.29 eV (2.0 across c and 2.8 along c). The plasmon is given for light polarised along c, where the crystal conducts best. That polarisation's ε₁ first rises through zero at 0.37 eV, but with an ε₂ of 73 that is too damped to count as a plasmon. The lowest zero that is sharp, or has little loss, is the plasmon at 16.26 eV.", "Up to 8 eV, the mean ε₂ of the transitions between bands has local peaks of 27 at 1.9 eV and 12 at 6.6 eV. For light polarised along c, the ε₂ of the transitions between bands is already over 1 at 0.3 eV, the lowest energy that is looked at, so no onset is given. A clear window, in which it stays under 1 just above the plasmon, is looked for only where the plasmon lies under 5 eV.", "At 633 nm, by axis, ε is 8.7 + 19i across c and −2.5 + 41i along c. Depending on the polarisation, it reflects 48% across c and 66% along c, a contrast of 18 points.", "The absorption of a small sphere of it in water has no strong, clear peak between 0.5 and 5 eV, but rises to 41 μm² per μm³ by 5 eV. The sphere's plasmon needs ε₁ near −3.5 and a small ε₂.", "From 2.87 eV to 3.91 eV, ε₁ is negative for one polarisation and positive for another, and that is the widest of several such stretches. But to count as hyperbolic it has to be larger in size than ε₂ in both, and no such range is 0.05 eV wide. Within that stretch it comes nearest at 3.40 eV, where ε is 2.1 + 9.8i across c and −1.8 + 12i along c."]}, "run_times": {"this_property": ["r²SCAN single point with independent-particle optics (16 atoms, 216 k-points, 290 bands, k·p interpolation between the k-points): 6.5 min on 4 vCPUs (Intel Xeon)."]}}